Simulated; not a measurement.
{"what": "The passage of one Au atom through graphene with a divacancy rebuilt as three pentagons and three heptagons.", "series": ["Metals through graphene with a divacancy rebuilt as three pentagons and three heptagons (the metal changes)", "Au through openings in graphene (the opening changes)"], "method": "Plane-wave PAW DFT in our DFT code, with a smooth cutoff about 420 eV, Gaussian smearing of 0.05 eV, a dipole correction and a search for lower electronic states at each minimum and top. Structures, and every value that names no other method, are from r²SCAN+rVV10 on a shifted 2×2 k-mesh, at its own lattice constant. The values of HSE06+rVV10, rev-vdW-DF2, RPBE are single points at those structures, and not their own minima or saddles. HSE06's rVV10 has our DFT code's own fitted damping. RPBE has no dispersion. Each value under energies includes the change that r²SCAN+rVV10 gave on a shifted 4×4 k-mesh. The periodic cell is neutral, with one guest, and the sheet free-standing, with no substrate, metal film or field. Energies are static, with no zero-point or thermal terms, and with collinear spin and no spin–orbit coupling.", "search": "The learned potential PET-MAD-S 1.6 proposed the structures: it dropped the atom on up to ten spots of each face (or of one, where they're alike) and put it at 16 random places in the sheet, all within 2.3 Å of the defect's middle, and relaxed 5 ways through, of which 1 had its minima relaxed in DFT. The minima and tops given here were then relaxed in r²SCAN+rVV10, with every atom free and the cell fixed, the tops by a climbing elastic band. The atom was also dropped into the widest channel in r²SCAN+rVV10 itself. The path is the lowest over all those hops, which may be joined through copies by symmetry. Hops that looked far lower than the highest weren't climbed. No path was tried on which the atom stays behind in place of one of the sheet's, so a lower route may exist.", "lab_check": "The barriers are unchecked, as we found no measured one for a metal's passage through a known opening. Against related measurements, mostly on supported sheets or bulk crystals, r²SCAN+rVV10 missed two of our marks. Taking a top under the free atom's energy plus 0.3 eV as passable, it gave 4 of 5 reported outcomes (3 of them inferred with DFT's help), but not the only one that was blocked, Au at bilayer silica. For K on graphene it gave a binding 46% (0.46 eV) stronger, and a height just over 7% lower, than those on graphite, against marks of 25% and 7%. It met our marks on 6 bond lengths in graphene's holes (1.2% off on average; 4 are EXAFS fits of N-doped carbon powders) and on adatoms' sites and magnetism (5 of 6 right, but not Co's site).", "known_errors": "The search can miss a lower path or minimum. A second one, with other random starts and twice the effort, moved 5 of 58 random cases' barriers by over 0.1 eV: one down by 0.4 eV (53%), and four up by 8 to 14%. Another learned potential led DFT to a barrier over 0.1 eV lower in 2 of 27 (by 4 to 5%), and to such a deeper minimum in 1 of 28 (by 7% of its binding). Cells about twice as large moved 10 barriers by 0.05 eV on average (1.5% of their mean, but 45% of the smallest), and their binding energies by up to 7%, though the cases that depend most on the k-mesh weren't among them. In 4 cases VASP, on the same structures, differed by up to 0.02 eV in the barrier (at most 8%) and up to 0.13 eV in the binding energy (29% of that one).", "definitions": "A minimum counts if the guest has pulled none of the sheet's atoms from its place and lies within 3.1 Å of the defect's axis, or else only where no other was found. A landing is the lowest such one that an atom dropped from that side relaxed into, which can lie within the sheet, or at which the proposed paths stopped at over 0.5 Å from the middle on that side, if the way from there has the same top. A barrier is the path's top over that landing, so it leaves out the energy to get away again afterwards. The binding energy is the free atom's and the empty sheet's, less that of the deepest minimum that counts, which needn't lie on the path. A height is over the sheet's middle plane, as that lies about the atom. The solid metal is fcc Au.", "empty_sheet": {"cell": "C70", "unstrained_lattice_constant_A": 2.455, "faces_are_alike": true, "widest_straight_channel_radius_to_the_nuclei_A": 1.59, "buckling_A": 0.01, "cell_moment_muB": {"r²SCAN+rVV10": 0.0, "HSE06+rVV10": 0.0, "rev-vdW-DF2": 0.0, "RPBE": 0.0}, "about_the_moments": "On the finer k-mesh r²SCAN+rVV10 gives the cell 0.72 μB, so these moments, and the splitting of any levels, come partly from the coarser one.", "work_function_of_the_upper_face_eV": 4.74, "about": "This is the lowest form that was found from starts near the plain cut. One whose atoms have hopped to other sites could be lower."}, "free_atom_moment_muB": {"r²SCAN+rVV10": 1.0, "HSE06+rVV10": 1.0, "rev-vdW-DF2": 1.0, "RPBE": 1.0}, "energies": {"barrier_from_above_eV": {"r²SCAN+rVV10": 4.74, "HSE06+rVV10": 5.1, "rev-vdW-DF2": 4.83, "RPBE": 5.13}, "binding_energy_eV": {"r²SCAN+rVV10": 1.38, "HSE06+rVV10": 1.27, "rev-vdW-DF2": 1.25, "RPBE": 0.62}, "top_over_the_free_atom_eV": {"r²SCAN+rVV10": 3.36, "HSE06+rVV10": 3.83, "rev-vdW-DF2": 3.59, "RPBE": 4.51}, "deepest_minimum_over_the_solid_metal_eV": {"r²SCAN+rVV10": 2.43}, "top_over_the_solid_metal_eV": {"r²SCAN+rVV10": 7.17}, "deepest_minimum_over_an_adatom_on_the_perfect_sheet_eV": {"r²SCAN+rVV10": -0.88, "HSE06+rVV10": -0.96, "rev-vdW-DF2": -0.87, "RPBE": -0.83}, "top_over_an_adatom_on_the_perfect_sheet_eV": {"r²SCAN+rVV10": 3.86, "HSE06+rVV10": 4.14, "rev-vdW-DF2": 3.96, "RPBE": 4.3}}, "agreement": {"barrier_from_above": "The 4 functionals span 0.39 eV (8% of r²SCAN+rVV10's value), and agree on the sign.", "binding_energy": "The 4 functionals span 0.76 eV (55% of r²SCAN+rVV10's value), and agree on the sign.", "top_over_the_free_atom": "The 4 functionals span 1.15 eV (34% of r²SCAN+rVV10's value), and agree on the sign."}, "rates": {"about": "log₁₀ of the passages a second of an atom at the upper landing, by Arrhenius's law with an assumed, and not calculated, attempt frequency of 10¹³ per second. It leaves out getting away on the far side, and the atom's leaving by easier ways.", "at_100_C": {"r²SCAN+rVV10": -51.0, "HSE06+rVV10": -55.9, "rev-vdW-DF2": -52.2, "RPBE": -56.3, "spread_in_decades": 5.3}, "at_400_C": {"r²SCAN+rVV10": -22.5, "HSE06+rVV10": -25.2, "rev-vdW-DF2": -23.2, "RPBE": -25.4, "spread_in_decades": 2.9}}, "landing_from_above": {"height_A": 2.23, "nearest_neighbours_A": {"C": [2.08]}, "guest_hirshfeld_moment_muB": 0.0, "guest_bader_charge_e": 0.02, "largest_move_of_a_sheet_atom_A": 0.26, "cell_moment_muB": {"r²SCAN+rVV10": 0.0, "HSE06+rVV10": 0.0, "rev-vdW-DF2": 0.0, "RPBE": 0.0}, "work_function_of_the_upper_face_eV": 4.67}, "top_of_the_path": {"height_A": 1.13, "nearest_neighbours_A": {"C": [2.04, 2.05, 2.09, 2.1]}, "guest_hirshfeld_moment_muB": 0.08, "guest_bader_charge_e": 0.41, "sheet_bonds_opened": ["C–C from 1.52 to 2.54 Å", "C–C from 1.52 to 2.58 Å"], "largest_move_of_a_sheet_atom_A": 0.98, "cell_moment_muB": {"r²SCAN+rVV10": 1.0, "HSE06+rVV10": 1.0, "rev-vdW-DF2": 0.0, "RPBE": 0.66}, "about_the_moments": "On the finer k-mesh r²SCAN+rVV10 gives the cell 0.53 μB, so these moments, and the splitting of any levels, come partly from the coarser one.", "work_function_of_the_upper_face_eV": 4.45, "energy_of_bending_the_sheet_alone_eV": 7.49}, "path": {"about": "From above to below, in r²SCAN+rVV10, without the finer mesh. Energies count from the landing from above, and the images' include the smearing's entropy.", "steps": [{"minimum_eV": 0.0, "height_A": 2.23, "nearest_neighbours_A": {"C": [2.08]}}, {"hop": "climbed", "top_eV": 4.72, "images_height_A": [2.23, 2.16, 2.23, 1.92, 1.13, 0.79], "images_eV": [0.0, 0.62, 0.07, 1.76, 4.72, 4.28], "images_cell_moment_muB": [0.0, 0.0, 0.0, 0.0, 1.0, 1.0], "its_dips_relaxed": [{"minimum_eV": 0.0, "height_A": 2.23, "nearest_neighbours_A": {"C": [2.08]}}]}, {"minimum_eV": 4.28, "height_A": 0.79, "nearest_neighbours_A": {"C": [1.99, 1.99, 1.99, 2.0]}}, {"hop": "climbed", "top_eV": 4.66, "images_height_A": [0.79, 0.65, 0.22, -0.16, -0.69, -0.79], "images_eV": [4.28, 4.47, 4.66, 4.62, 4.47, 4.28], "images_cell_moment_muB": [1.0, 1.0, 1.0, 1.0, 1.0, 1.0]}, {"minimum_eV": 4.28, "height_A": -0.79, "nearest_neighbours_A": {"C": [1.99, 1.99, 1.99, 2.0]}}, {"hop": "a copy of another by symmetry", "top_eV": 4.72, "images_height_A": [-0.79, -1.13, -1.92, -2.23, -2.16, -2.23], "images_eV": [4.28, 4.72, 1.76, 0.07, 0.62, 0.0], "images_cell_moment_muB": [1.0, 1.0, 0.0, 0.0, 0.0, 0.0], "its_dips_relaxed": [{"minimum_eV": 0.0, "height_A": -2.23, "nearest_neighbours_A": {"C": [2.08]}}]}, {"minimum_eV": 0.0, "height_A": -2.23, "nearest_neighbours_A": {"C": [2.08]}}], "crosses_this_far_from_the_axis_A": 1.5}, "structures": {"about": "Cartesian positions in Å, from r²SCAN+rVV10, of the guest and of 24 of the sheet's atoms about its way.", "cell": [[14.728, 0.0, 0.0], [-7.364, 12.755, 0.0], [0.0, 0.0, 14.0]], "empty": ["C -1.27 3.60 0.00", "C -0.17 2.70 0.00", "C 2.36 -2.65 0.00", "C 2.42 -1.20 0.00", "C 2.42 1.20 0.00", "C 3.75 0.69 0.00", "C 1.12 3.37 0.00", "C 2.36 2.65 0.00", "C 3.75 -0.70 0.00", "C -4.77 -1.42 0.00", "C -4.78 1.42 0.00", "C -3.47 0.72 0.00", "C -2.48 -2.90 0.00", "C -1.27 -3.59 0.00", "C -3.48 -0.72 0.00", "C -2.25 -1.50 0.00", "C -2.25 1.50 0.00", "C -2.48 2.90 0.00", "C -0.17 -2.70 0.00", "C 1.12 -3.37 0.00", "C 0.00 0.00 0.00", "C 1.49 0.00 0.00", "C -0.74 1.29 0.00", "C -0.74 -1.29 0.00"], "landing_from_above": ["Au -0.72 1.21 2.34", "C -1.27 3.60 -0.02", "C -0.16 2.74 0.06", "C 2.36 -2.66 -0.04", "C 2.44 -1.21 -0.03", "C 2.42 1.20 0.02", "C 3.75 0.69 0.00", "C 1.12 3.38 0.04", "C 2.36 2.65 0.03", "C 3.75 -0.70 -0.03", "C -4.77 -1.41 0.03", "C -4.79 1.42 -0.01", "C -3.49 0.72 0.03", "C -2.48 -2.90 0.03", "C -1.27 -3.60 0.00", "C -3.48 -0.72 0.04", "C -2.25 -1.50 0.03", "C -2.29 1.51 0.05", "C -2.48 2.90 -0.03", "C -0.17 -2.72 -0.02", "C 1.12 -3.38 -0.04", "C 0.03 -0.05 0.03", "C 1.49 -0.01 -0.01", "C -0.74 1.29 0.26", "C -0.74 -1.30 -0.01"], "top_of_the_path": ["Au -1.44 0.01 1.52", "C -1.28 3.48 0.38", "C -0.07 2.67 0.26", "C 2.42 -2.67 -0.23", "C 2.57 -1.22 -0.42", "C 2.56 1.22 -0.42", "C 3.85 0.71 -0.59", "C 1.18 3.38 0.01", "C 2.42 2.67 -0.22", "C 3.85 -0.71 -0.59", "C -4.97 -1.44 0.15", "C -4.98 1.44 0.14", "C -3.83 0.73 0.52", "C -2.54 -2.83 0.54", "C -1.28 -3.48 0.37", "C -3.82 -0.73 0.51", "C -2.68 -1.47 0.83", "C -2.70 1.47 0.87", "C -2.55 2.83 0.56", "C -0.07 -2.67 0.25", "C 1.18 -3.38 0.00", "C 0.45 -0.01 0.06", "C 1.75 0.00 -0.36", "C -0.17 1.26 0.41", "C -0.19 -1.25 0.41"]}, "run_times": ["relaxation with r²SCAN+rVV10 in our DFT code (2 atoms): 4 s on 8 vCPUs (AMD EPYC).", "starting structures, relaxed by the learned potential PET-MAD-S 1.6 (70 atoms): 69 s on 4 vCPUs (AMD EPYC).", "r²SCAN+rVV10 relaxations in our DFT code, with searches for lower electronic states, 9 runs (70 to 71 atoms): 52 to 276 s each on 16 vCPUs (AMD EPYC).", "a search for resting places and paths, by the learned potential PET-MAD-S 1.6 (71 atoms): 1,277 s on 8 vCPUs (AMD EPYC).", "r²SCAN+rVV10 climbing elastic band in our DFT code, with a search for lower electronic states at its top, 2 runs (71 atoms): 869 to 1,024 s each on 16 vCPUs (AMD EPYC, Intel Xeon).", "single points in our DFT code, with searches for lower electronic states, by r²SCAN+rVV10, rev-vdW-DF2, RPBE, 4 runs (1 to 71 atoms): 47 to 496 s each on 16 vCPUs (AMD EPYC, Intel Xeon).", "HSE06+rVV10 single point in our DFT code, started from r²SCAN+rVV10's, with searches for lower electronic states, 4 runs (1 to 71 atoms): 10 to 29 s each on one H200.", "single points in our DFT code, with searches for lower electronic states, by r²SCAN+rVV10 (70 atoms): 238 s on 16 vCPUs (AMD EPYC).", "r²SCAN+rVV10 relaxation of the solid metal in our DFT code (1 atoms): 17 s on 8 vCPUs (AMD EPYC)."]}